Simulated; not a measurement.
{"formula": "ZnSe2", "space_group": "Pa-3", "property": "band gap under pressure", "method": {"name": "r²SCAN, from cells of slightly less and more volume with the shape and atoms relaxed, at 0 K", "program": "dft", "known_error": "In our tests of r²SCAN on nine mostly stiff crystals without moments, the gap's dE/d ln V was on average 1.0 eV from the measured one and its dE/dP 7 meV per GPa, though a soft crystal's error per GPa can be many times that."}, "notes": ["The remaining notes are on the crystal's structure and ground state.", "The gap in r²SCAN is typically 20 to 30% too narrow, by our tests."], "caution": "Some of these results are doubtful; see the notes after them.", "structure": {"cell": {"a": 6.307}, "sites": [["Zn", "4a", 0, 0, 0], ["Se", "8c", 0.3917, 0.3917, 0.3917]], "relaxed_in": "r²SCAN", "starting_structure": "a calculated one from the Materials Project"}, "values": {"gap_slope_with_pressure_meV_per_GPa": 7.6, "gap_slope_with_log_volume_eV": -0.51, "least_direct_gap_slope_with_log_volume_eV": 3.42, "hydrostatic_bulk_modulus_GPa": 66.5}, "ground_state": {"method": "r²SCAN", "program": "dft", "energy_above_hull_meV_per_atom": 135, "band_gap_eV": 1.14, "magnetic_order": "none"}, "notes_on_the_results": {"notes": ["With 2% less and more volume (steps of 0.02 in ln V), and the shape and atoms relaxed, the pressure changes by +1.39 and −1.27 GPa, which is a bulk modulus of 66.5 GPa.", "The r²SCAN gap changes by +8 meV when squeezed and by −12 meV when stretched, so dE/d ln V is −0.51 eV and dE/dP is 7.6 meV per GPa.", "The least direct gap changes by −69 meV when squeezed and by +68 meV when stretched, so its dE/d ln V is 3.42 eV and its dE/dP is −51.4 meV per GPa.", "A slope of under 1 eV in the volume is within the method's error, so even its sign is unsure."]}, "run_times": {"this_property": ["r²SCAN relaxation in a fixed cell, 3 runs (12 atoms, 250 k-points): from 8 s (2 steps) to 9 s (3 steps) on 16 vCPUs (AMD EPYC), summing to 26 s.", "r²SCAN single point with band energies, 3 runs (12 atoms, 54 k-points, bands at 32 k-points): 10 to 11 s each on 4 vCPUs (AMD EPYC), summing to 31 s.", "Together these used 9.0 vCPU-minutes."]}}